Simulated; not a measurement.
{"material": "amorphous SiO₂/largely crystalline HfO₂ with an oxide layer of U", "family": "dipole layers between amorphous silica and largely crystalline hafnia", "design": {"dopant": "U", "codopant": null, "share": 50}, "added_cations_1e14_per_cm2": {"U": 7.26}, "method": "Learned potentials made this structure. NEP89 quenched the two films, and PET-MAD relaxed them, and then, with every mass set to 25 u, melted the middle of the stack at 5000 K, held it at 3200 K for 4.5 ps, cooled it to 1400 K in 9 ps and then to 100 K, and relaxed it. r²SCAN at 500 eV (PAW, Γ point, dipole correction) then relaxed it for up to 12 steps, towards 0.12 eV/Å. Atoms tagged 0 stayed where the potentials put them, and those tagged 2 moved as one body. The undoped stacks' and crystalline oxides' values were calculated beforehand in the DFT code, with the same PAW files. A threshold shift is the vacuum step of a blank, which is the same stack with a layer of HfO₂, less this stack's.", "check_against_measurements": "This method missed its check: for six elements, differences between mean shifts were 0.32 V off, where 0.25 was allowed and predicting no change gives 0.44. That supports a large change's direction, and not its size. The other quantities are unchecked. No measured shift was compared for U.", "limits": "There is no silicon channel, gate metal or fixed charge, and the layer was put at the interface by hand. The potentials have no explicit long-range electrostatics. PET-MAD's energies favour large dipoles more than r²SCAN's do, so it probably exaggerates differences between layers. The slab's free faces can set its gap. The melt's height is fixed by an assumed volume for each oxide, which the added thickness mostly repeats.", "note": "This is one small glass. Its step scatters from glass to glass by 0.6 to 1.2 V, depending on the layer, so only the mean of many is a prediction. A state's shares are as the DFT code divides it among the atoms, and another division would give other shares.", "zero_of_the_shifts": "The blank only adds HfO₂ to HfO₂, which should shift nothing, yet its vacuum step lies 0.26 ± 0.05 V from that of the stack with no layer, for an unknown cause. So the zero of these shifts is unsure by about that much, and those from the blank were mostly more negative than the measured ones.", "threshold_shift_of_all_cells_V": {"mean": -0.264, "standard_error": 0.067, "cells": 119, "mean_from_the_stack_with_no_layer": -0.005}, "r2SCAN": {"vacuum_step_hafnia_less_silica_eV": -1.555, "slab_gap_eV": 1.04, "highest_filled_state_shares": {"Si": 0.01, "O": 0.82, "Hf": 0.01, "U": 0.16}, "lowest_empty_state_shares": {"Si": 0.0, "O": 0.09, "Hf": 0.0, "U": 0.9}, "threshold_shift_V": 0.027, "largest_force_left_eV_per_angstrom": 0.094, "dopants": {"U": {"effective_coordination_number": 4.21, "oxygen_bond_angstrom": 1.992, "share_of_its_oxygens_on_Si": 0.12, "share_of_its_oxygens_on_Hf": 0.58}}, "Si_O_Si_bridges": 43, "oxygens_on_one_Si": 10, "O_O_bonds": 0}, "structure_from_the_learned_potentials": {"cell_angstrom": [10.5, 10.5, 31.0], "elements": "Si O O O O O O O O O Si O Si O O Si Si Si O O O O Si O O O O O Si O O Si O O O Si Si O O O O O O O O Si O Si O O Si Si Si O Si Si Si Si O O Si O O Si O O O Si O O Si O O O Hf Hf Hf O O Hf Hf O O O O Hf O O O Hf O O Hf O O O Hf O O Hf Hf Hf O Hf O O O O Hf O Hf O O O Hf Hf O O O O Hf O Hf O Hf O O O O Hf O O O O O O O Hf O O O O Hf Hf O U O O O O O O U O U O O O O O O O O O O U U O O U O O O O U U", "tags": "10111111100010110000100100100100111111000100100010111111100011001100011121121111111122221112121212122121122122222111212221212212122211211121122211111111111111111111111111111111", "positions_angstrom": [[6.008, 0.182, 15.936], [1.604, 3.578, 8.895], [8.992, 1.521, 10.036], [1.405, 2.244, 11.203], [7.801, 5.481, 12.251], [8.098, 9.667, 10.066], [3.824, 9.377, 21.029], [7.298, 3.106, 11.334], [5.598, 9.898, 10.916], [5.848, 6.997, 9.257], [1.526, 3.075, 7.362], [8.261, 9.441, 5.63], [8.824, 2.562, 11.281], [1.726, 1.472, 7.296], [9.628, 7.475, 11.981], [0.289, 7.431, 13.079], [8.939, 3.014, 6.277], [4.393, 4.19, 7.304], [9.164, 0.213, 7.754], [5.529, 4.785, 6.245], [3.425, 0.752, 10.807], [5.599, 0.946, 6.459], [9.341, 0.075, 6.136], [10.2, 0.648, 14.88], [7.541, 5.536, 7.815], [2.897, 3.779, 6.698], [5.802, 4.136, 13.414], [0.413, 10.182, 5.874], [8.28, 0.438, 9.074], [1.734, 7.156, 12.421], [4.138, 5.215, 8.536], [7.196, 8.347, 6.263], [1.569, 4.949, 11.039], [7.558, 10.247, 12.686], [1.224, 7.39, 9.878], [0.973, 10.252, 14.305], [1.672, 8.938, 9.651], [3.256, 9.606, 18.065], [1.435, 9.415, 8.114], [3.192, 10.084, 6.226], [8.231, 4.339, 5.573], [9.048, 1.999, 12.789], [5.116, 2.912, 7.999], [6.744, 0.899, 8.789], [8.47, 6.578, 9.893], [7.1, 5.345, 6.255], [7.702, 2.66, 7.3], [7.386, 6.855, 8.759], [1.053, 10.087, 10.653], [7.171, 6.848, 5.575], [0.964, 3.597, 10.421], [4.815, 5.88, 9.852], [1.918, 0.743, 11.452], [5.71, 0.275, 17.523], [4.268, 10.06, 10.065], [8.256, 6.817, 11.478], [7.095, 9.48, 11.344], [1.708, 10.411, 6.858], [7.702, 8.119, 7.792], [9.097, 1.572, 5.485], [6.588, 4.396, 12.021], [6.802, 5.431, 15.76], [4.488, 10.1, 8.455], [6.295, 1.896, 7.597], [3.224, 8.837, 10.105], [1.701, 10.086, 15.77], [5.653, 8.899, 6.28], [4.717, 10.113, 6.846], [10.487, 3.394, 6.787], [5.626, 4.886, 10.809], [2.051, 6.476, 10.982], [3.635, 6.46, 10.756], [4.834, 5.925, 25.515], [6.474, 2.33, 21.866], [5.17, 9.586, 19.13], [6.273, 9.428, 23.988], [10.385, 2.397, 20.381], [3.504, 3.738, 15.659], [4.926, 9.618, 15.324], [8.164, 0.834, 14.193], [2.751, 7.618, 21.238], [3.542, 3.527, 19.175], [1.968, 5.735, 18.082], [1.226, 6.0, 21.702], [2.393, 5.927, 25.464], [1.023, 2.427, 23.983], [10.085, 9.426, 25.515], [5.158, 0.678, 23.697], [5.676, 8.004, 17.417], [7.831, 0.657, 21.412], [5.787, 4.197, 20.285], [10.407, 7.677, 23.7], [0.098, 0.912, 16.997], [5.16, 7.676, 23.702], [1.916, 2.101, 17.068], [10.409, 4.178, 23.699], [10.486, 9.473, 20.25], [2.393, 2.427, 25.456], [1.234, 4.044, 19.86], [8.939, 4.175, 25.092], [6.276, 2.426, 23.993], [7.631, 4.032, 21.413], [10.085, 5.926, 25.515], [7.745, 7.881, 21.424], [3.961, 0.868, 19.532], [5.159, 4.175, 23.701], [2.434, 0.674, 23.501], [9.788, 5.384, 18.014], [1.024, 5.927, 23.989], [2.393, 9.43, 25.462], [3.686, 4.174, 25.089], [7.644, 2.429, 25.471], [7.687, 4.172, 23.508], [0.282, 9.706, 18.037], [2.671, 4.145, 21.342], [0.126, 5.938, 19.857], [7.686, 0.682, 23.508], [1.249, 0.749, 20.064], [7.686, 7.676, 23.507], [4.834, 9.426, 25.512], [3.687, 0.675, 25.087], [10.288, 2.635, 18.223], [6.273, 5.925, 23.991], [1.415, 7.853, 19.628], [3.688, 7.675, 25.09], [7.643, 9.43, 25.462], [6.581, 9.462, 21.973], [2.436, 4.178, 23.502], [6.944, 5.984, 21.781], [8.938, 7.676, 25.091], [10.087, 2.425, 25.512], [10.407, 0.676, 23.697], [9.288, 0.631, 19.907], [7.763, 2.778, 19.524], [4.834, 2.424, 25.515], [1.342, 9.361, 21.833], [1.277, 2.498, 21.904], [2.742, 0.612, 21.353], [7.644, 5.928, 25.464], [0.952, 7.427, 16.342], [4.61, 5.309, 17.565], [2.436, 7.676, 23.506], [1.024, 9.427, 23.987], [8.939, 0.676, 25.091], [9.878, 3.71, 10.753], [2.023, 8.492, 17.358], [9.381, 4.607, 20.641], [8.991, 2.363, 21.811], [8.677, 3.761, 15.935], [10.374, 6.229, 14.07], [0.353, 8.842, 13.847], [6.42, 1.527, 15.072], [2.038, 3.918, 17.62], [1.795, 0.419, 13.068], [8.134, 3.178, 17.658], [8.609, 7.24, 16.149], [6.761, 7.536, 13.885], [3.756, 5.843, 21.264], [4.004, 7.472, 19.325], [9.071, 9.471, 21.715], [3.814, 2.429, 21.492], [6.374, 0.54, 19.958], [8.671, 1.278, 16.827], [4.557, 6.453, 15.186], [6.504, 8.095, 19.815], [6.18, 7.818, 15.525], [5.539, 6.245, 19.068], [7.18, 5.502, 18.588], [7.395, 9.791, 15.565], [5.207, 2.385, 19.716], [0.752, 4.509, 15.959], [7.065, 7.893, 11.56], [9.401, 7.518, 20.198], [6.074, 3.064, 17.563], [9.791, 5.824, 15.998], [5.212, 4.489, 15.517]]}, "structure_after_r2SCAN": {"cell_angstrom": [10.5, 10.5, 31.0], "elements": "Si O O O O O O O O O Si O Si O O Si Si Si O O O O Si O O O O O Si O O Si O O O Si Si O O O O O O O O Si O Si O O Si Si Si O Si Si Si Si O O Si O O Si O O O Si O O Si O O O Hf Hf Hf O O Hf Hf O O O O Hf O O O Hf O O Hf O O O Hf O O Hf Hf Hf O Hf O O O O Hf O Hf O O O Hf Hf O O O O Hf O Hf O Hf O O O O Hf O O O O O O O Hf O O O O Hf Hf O U O O O O O O U O U O O O O O O O O O O U U O O U O O O O U U", "tags": "10111111100010110000100100100100111111000100100010111111100011001100011121121111111122221112121212122121122122222111212221212212122211211121122211111111111111111111111111111111", "positions_angstrom": [[6.508, 0.111, 15.832], [1.604, 3.578, 8.895], [9.063, 1.505, 9.99], [1.443, 2.32, 11.222], [7.865, 5.478, 12.173], [8.091, 9.657, 10.052], [4.523, 9.354, 20.858], [7.388, 3.082, 11.244], [5.614, 9.958, 10.958], [5.848, 6.997, 9.257], [1.526, 3.075, 7.362], [8.261, 9.441, 5.63], [8.925, 2.591, 11.176], [1.726, 1.472, 7.296], [9.66, 7.547, 11.941], [0.356, 7.539, 12.993], [8.939, 3.014, 6.277], [4.393, 4.19, 7.304], [9.164, 0.213, 7.754], [5.529, 4.785, 6.245], [3.476, 0.866, 10.682], [5.599, 0.946, 6.459], [9.341, 0.075, 6.136], [10.593, 0.751, 14.854], [7.541, 5.536, 7.815], [2.897, 3.779, 6.698], [6.015, 4.05, 13.354], [0.413, 10.182, 5.874], [8.28, 0.438, 9.074], [1.808, 7.296, 12.352], [4.138, 5.215, 8.536], [7.196, 8.347, 6.263], [1.592, 5.015, 11.043], [7.702, 10.277, 12.63], [1.269, 7.431, 9.844], [1.253, 10.263, 14.21], [1.705, 8.988, 9.648], [3.773, 9.625, 17.869], [1.435, 9.415, 8.114], [3.192, 10.084, 6.226], [8.231, 4.339, 5.573], [9.262, 2.055, 12.671], [5.116, 2.912, 7.999], [6.744, 0.899, 8.789], [8.464, 6.646, 9.906], [7.1, 5.345, 6.255], [7.702, 2.66, 7.3], [7.386, 6.855, 8.759], [1.088, 10.173, 10.614], [7.171, 6.848, 5.575], [1.012, 3.658, 10.411], [4.836, 5.87, 9.839], [2.0, 0.822, 11.366], [6.18, 0.234, 17.394], [4.307, 10.107, 10.057], [8.263, 6.879, 11.492], [7.111, 9.498, 11.342], [1.708, 10.411, 6.858], [7.702, 8.119, 7.792], [9.097, 1.572, 5.485], [6.692, 4.373, 11.918], [7.468, 5.26, 15.68], [4.488, 10.1, 8.455], [6.295, 1.896, 7.597], [3.243, 8.901, 10.165], [2.116, 10.012, 15.582], [5.653, 8.899, 6.28], [4.717, 10.113, 6.846], [10.487, 3.394, 6.787], [5.647, 4.86, 10.789], [2.099, 6.534, 10.946], [3.682, 6.481, 10.752], [5.602, 5.861, 25.321], [7.187, 2.248, 21.672], [5.749, 9.502, 18.981], [7.041, 9.364, 23.794], [11.07, 2.327, 20.22], [4.037, 3.737, 15.658], [5.529, 9.464, 15.197], [8.543, 0.816, 14.038], [3.438, 7.592, 21.014], [4.172, 3.527, 19.079], [2.532, 5.667, 17.944], [1.969, 5.945, 21.474], [3.16, 5.863, 25.27], [1.79, 2.363, 23.789], [10.853, 9.362, 25.321], [5.926, 0.614, 23.503], [6.297, 7.966, 17.341], [8.522, 0.587, 21.212], [6.439, 4.11, 20.19], [11.175, 7.613, 23.506], [0.599, 0.869, 16.936], [5.927, 7.612, 23.508], [2.509, 2.005, 16.99], [11.176, 4.114, 23.505], [11.158, 9.406, 20.077], [3.16, 2.363, 25.262], [1.87, 3.976, 19.689], [9.706, 4.111, 24.898], [7.044, 2.362, 23.799], [8.336, 3.985, 21.239], [10.853, 5.862, 25.321], [8.442, 7.812, 21.239], [4.58, 0.834, 19.371], [5.926, 4.111, 23.507], [3.202, 0.61, 23.307], [10.382, 5.258, 17.875], [1.792, 5.864, 23.795], [3.16, 9.366, 25.268], [4.454, 4.11, 24.895], [8.411, 2.365, 25.277], [8.454, 4.108, 23.314], [0.891, 9.608, 17.871], [3.378, 4.089, 21.118], [0.814, 5.896, 19.678], [8.454, 0.618, 23.314], [1.913, 0.683, 19.87], [8.453, 7.612, 23.313], [5.601, 9.362, 25.318], [4.454, 0.611, 24.893], [10.913, 2.617, 18.08], [7.04, 5.861, 23.797], [2.052, 7.812, 19.411], [4.455, 7.611, 24.896], [8.411, 9.366, 25.268], [7.308, 9.404, 21.774], [3.204, 4.114, 23.309], [7.627, 5.924, 21.598], [9.706, 7.612, 24.897], [10.854, 2.361, 25.318], [11.175, 0.612, 23.503], [9.965, 0.574, 19.704], [8.413, 2.724, 19.404], [5.602, 2.36, 25.321], [2.061, 9.292, 21.628], [2.022, 2.425, 21.696], [3.404, 0.575, 21.174], [8.411, 5.864, 25.27], [1.532, 7.386, 16.185], [5.231, 5.332, 17.472], [3.204, 7.612, 23.312], [1.791, 9.363, 23.793], [9.707, 0.612, 24.898], [9.915, 3.77, 10.642], [2.619, 8.457, 17.161], [10.057, 4.579, 20.475], [9.7, 2.302, 21.638], [9.353, 3.609, 15.817], [10.574, 6.269, 13.961], [0.408, 8.949, 13.785], [6.867, 1.488, 14.989], [2.618, 3.833, 17.484], [2.027, 0.416, 12.961], [8.747, 3.188, 17.553], [9.206, 7.198, 16.277], [7.763, 7.483, 13.955], [4.482, 5.805, 20.97], [4.573, 7.527, 19.129], [9.779, 9.41, 21.531], [4.536, 2.366, 21.355], [7.017, 0.448, 19.78], [9.156, 1.234, 16.96], [5.29, 6.37, 15.044], [7.093, 7.984, 19.701], [6.92, 7.746, 15.493], [6.109, 6.169, 19.04], [7.774, 5.463, 18.523], [7.957, 9.803, 15.508], [5.878, 2.305, 19.589], [1.376, 4.53, 15.788], [7.033, 7.918, 11.633], [10.068, 7.455, 20.006], [6.674, 3.017, 17.483], [10.356, 5.773, 15.903], [5.795, 4.418, 15.452]]}, "run_times": ["melt and quench of 2 cells with the learned potential PET-MAD, 64 runs (176 atoms): 2,322 to 5,152 s each on 4 vCPUs (AMD EPYC, Intel Xeon).", "r²SCAN relaxation, 127 runs (176 atoms): 468 to 9,899 s each on 16 vCPUs (AMD EPYC, Intel Xeon).", "HSE06 single point, 4 runs (176 atoms): 691 to 1,403 s each on 16 vCPUs (AMD EPYC, Intel Xeon)."]}